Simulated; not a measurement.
{"formula": "C10H5ClF2N2OS", "space_group": "P-1", "property": "Bader charges", "method": {"name": "r²SCAN+rVV10, with Bader's analysis of the density", "program": "our DFT code", "known_error": "In our tests on over 100 crystals, our DFT code's and VASP's mean charges of an element differed by 0.01 e in the median, and by about 0.3 e at most, in perchlorates, where our DFT code's match a calculation with all the electrons."}, "notes": ["Sites are numbered by element in the order of the structure's list, and are given only where an element's atoms differ by 0.05 e or more.", "A Bader charge is not an oxidation state: in a salt it's usually smaller, and in an alloy it also counts how the atoms share the space.", "Our own script averages the atoms' charges, and gives any maximum of the density on a bond between two like atoms of a non-metal or metalloid to those atoms.", "The remaining notes are on the crystal's structure and ground state.", "In a crystal of molecules, the gap in r²SCAN+rVV10 was typically 35 to 45% narrower than by G₀W₀ in our tests."], "values": {"mean_charges_e": {"C": 0.4, "H": 0.19, "O": -1.19, "N": -1.32, "S": 0.41, "Cl": -0.2, "F": -0.69}, "charges_of_unlike_sites_e": {"C1": 0.54, "C2": 0.51, "C3": 0.03, "C4": -0.13, "C5": 1.0, "C6": 0.07, "C7": -0.02, "C8": 1.5, "C9": 0.53, "C10": 0.01, "H1": 0.15, "H2": 0.11, "H3": 0.11, "H4": 0.08, "H5": 0.52, "N1": -1.28, "N2": -1.35}, "mean_basin_volumes_Å3": {"C": 9.1, "H": 5.0, "O": 16.7, "N": 14.7, "S": 23.6, "Cl": 31.8, "F": 15.4}}, "structure": {"cell": {"a": 6.862, "b": 6.93, "c": 11.973, "alpha": 101.16, "beta": 98.58, "gamma": 111.6}, "sites": [["C", "2i", 0.0265, 0.2063, 0.3471], ["C", "2i", 0.0986, 0.2384, 0.9777], ["C", "2i", 0.1006, 0.3714, 0.0807], ["C", "2i", 0.1477, 0.8487, 0.6056], ["C", "2i", 0.1942, 0.3496, 0.5346], ["C", "2i", 0.2719, 0.1878, 0.9629], ["C", "2i", 0.2829, 0.4542, 0.1724], ["C", "2i", 0.3381, 0.4925, 0.7422], ["C", "2i", 0.4504, 0.2738, 0.0563], ["C", "2i", 0.4622, 0.407, 0.163], ["H", "2i", 0.0359, 0.5902, 0.9098], ["H", "2i", 0.0222, 0.1689, 0.2548], ["H", "2i", 0.2702, 0.0842, 0.8824], ["H", "2i", 0.2861, 0.5603, 0.2527], ["H", "2i", 0.5155, 0.5319, 0.6133], ["O", "2i", 0.1562, 0.4346, 0.7603], ["N", "2i", 0.2209, 0.3198, 0.4272], ["N", "2i", 0.3656, 0.4579, 0.6302], ["S", "2i", 0.0716, 0.7578, 0.4536], ["Cl", "2i", 0.4143, 0.9841, 0.6786], ["F", "2i", 0.0786, 0.8483, 0.1109], ["F", "2i", 0.3839, 0.7791, 0.9572]], "relaxed_in": "r²SCAN+rVV10", "starting_structure": "a measured one from the Crystallography Open Database"}, "ground_state": {"method": "r²SCAN+rVV10", "program": "our DFT code", "energy_above_hull_meV_per_atom": 291, "magnetic_order": "none"}, "notes_on_the_results": {"notes": ["The remaining notes are on the crystal's structure and ground state.", "Its volume ends 8% smaller than in the measured structure from which it began. The calculation leaves out thermal and zero-point expansion."]}, "run_times": {"this_property": ["Our DFT code, r²SCAN+rVV10 single point with Bader charges (44 atoms, 90 k-points): 39 s on 16 vCPUs (AMD EPYC)."]}}